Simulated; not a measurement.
{"formula": "Hf2Ga", "space_group": "I4/mcm", "property": "electron–phonon coupling and superconductivity", "method": {"name": "Harmonic phonons and their coupling to the electrons by linear response in PBEsol, with spin–orbit coupling, and then the isotropic Eliashberg equations, with an assumed μ* of 0.13, the conventional value (arXiv:cond-mat/9604124), which we take at the phonons' root mean square energy", "program": "dft", "known_error": "In our tests on 11 heavy superconductors it gave 0.4 to 3.4 times the measured transition temperatures, and typically 0.8 times."}, "notes": ["The mesh of phonons stands for a supercell 16 Å wide. The electrons' smearing of 0.4 eV, with which the phonons were calculated, can hide a weak charge-density wave. For the sums over the Fermi surface, the phonons and their coupling were interpolated onto a much denser mesh.", "Our own script gets the gap at 0 K, which is Δ and not 2Δ, from the isotropic transition by Mitrović's fit, the coherence length from that gap, and the penetration depth from λ and the plasma energy, as means over directions for a crystal without defects.", "It's in PBEsol since we don't run r²SCAN's linear response with spin–orbit coupling."], "caution": "Some of these results are doubtful; see the notes after them.", "values": {"electron_phonon_coupling_lambda": 0.5, "lambda_by_the_element_that_moves": {"Hf": 0.41, "Ga": 0.09}, "three_lowest_branches_share_of_lambda_percent": 27, "most_strongly_coupled_share_of_the_zone_that_gives_half_of_lambda_percent": 43, "superconducting_temperature_K": 0.92, "superconducting_temperature_at_other_mu_star_K": {"0.10": 1.6, "0.16": 0.48}, "superconducting_temperature_anisotropic_K": 1.0, "superconducting_temperature_by_mcmillans_formula_K": 1.0, "superconducting_temperature_by_allen_and_dynes_formula_K": 1.1, "superconducting_gap_meV": 0.14, "gap_spread_percent": 53, "london_penetration_depth_nm": 59, "coherence_length_nm": 380, "sommerfeld_coefficient_with_phonon_enhancement_mJ_per_K2_per_mol_of_formula_units": 9.0, "states_of_both_spins_at_fermi_level_per_eV_per_atom": 0.85, "plasma_energy_eV": 4.1, "root_mean_square_fermi_speed_1e6_m_per_s": 0.38, "coupling_weighted_logarithmic_mean_phonon_energy_meV": 12, "coupling_weighted_root_mean_square_phonon_energy_meV": 14, "lambda_times_mean_square_phonon_energy_meV2": 99, "phonon_energy_below_which_half_of_lambda_lies_meV": 11, "highest_phonon_energy_meV": 30}, "measured": ["Measured: superconducting temperature 0.21 K (C16 (Al2Cu type))."], "structure": {"cell": {"a": 6.682, "c": 5.263}, "sites": [["Hf", "8h", 0.1541, 0.6541, 0], ["Ga", "4a", 0, 0, 0.25]], "relaxed_in": "r²SCAN", "starting_structure": "a measured one from the Crystallography Open Database"}, "ground_state": {"method": "r²SCAN", "program": "dft", "energy_above_hull_meV_per_atom": 0, "magnetic_order": "none"}, "notes_on_the_results": {"notes": ["The values aren't for the structure given, but for the one to which it relaxes again in PBEsol without spin–orbit coupling, where its volume is 2.4% smaller.", "The anisotropic transition temperature is from equations that let the gap vary over the Fermi surface, and follow the density of states away from the Fermi level. At a quarter of that temperature, the middle 90% of the states at the Fermi level have gaps of 0.11 to 0.19 meV, a spread of 53% of their mean.", "With an eighth of the points on the mesh for the Fermi surface, λ comes out within 1%, and the transition within 0.1 K. The full mesh's density of states is within 3% of the converged one. The phonons' own mesh wasn't refined. The phonons were calculated directly at none of the wavevectors that would double the primitive cell, so an instability there could be missed."]}, "run_times": {"this_property": ["PBEsol single point, 2 runs (6 atoms): 3 s (96 k-points) and 13 s (768 k-points) on 4 vCPUs.", "PBEsol relaxation (6 atoms, 7×7×7 k-mesh, 5 steps): 12 s on 4 vCPUs (AMD EPYC).", "PBEsol+SOC DFPT electron–phonon coupling with its ground state, Boltzmann resistivity and Eliashberg equations (6 atoms, 6×6×6 k-mesh, 3×3×3 q-mesh, 16×16×16 fine k- and q-mesh): 46 min on 60 vCPUs (Intel Xeon).", "Together these used 46 vCPU-hours."]}}